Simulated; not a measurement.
{"formula": "CaCuSbSe3", "space_group": "P2_1/m", "property": "refractive index and optical absorption", "method": {"name": "r²SCAN by independent particles, moved to HSE06's gap, without excitons, local fields, phonons or spin–orbit coupling", "program": "our DFT code", "known_error": "In our tests on 54 crystals with direct gaps over 1.2 eV, it missed the refractive index measured below the gap by 3% on average, while Abbe numbers were about a quarter too high, and absorption near the edge was often only half the measured."}, "notes": ["If p, d or f levels of Sb form a band edge, spin–orbit coupling mixes them, which can brighten a weak or forbidden transition, though not one that parity forbids, and can shrink the spread between polarisations.", "The onsets share the error of HSE06's gap. In our tests on 80 compounds of Cu or Ag, HSE06 missed the measured gap by 0.35 eV on average, and was usually too narrow.", "Coordinates of k are in the reciprocal axes of the conventional cell.", "The remaining notes are on the crystal's structure and ground state.", "r²SCAN puts Cu's and Ag's filled d levels too high, so such a compound's gap is typically 0.6 to 1.1 eV too narrow, and can close.", "With spin–orbit coupling a gap in r²SCAN is usually too narrow, so it needn't be nearer the real one than the gap without."], "caution": "Some of these results are doubtful; see the notes after them.", "values": {"refractive_index_at_long_wavelengths": 3.2, "electronic_permittivity": 10.2, "refractive_index_at_589_nm": 3.96, "refractive_index_at_589_nm_by_polarisation": {"at 16° from a": 3.77, "at 27° from c": 4.03, "along b": 4.09}, "birefringence_at_long_wavelengths": 0.079, "birefringence_at_589_nm": 0.323, "abbe_number": null, "onset_of_direct_absorption_at_1_per_μm_eV": 1.86, "onset_above_band_gap_eV": 0.44, "onset_of_direct_absorption_at_10_per_μm_eV": 2.41, "direct_absorption_at_589_nm_per_μm": 5.0, "efficiency_of_an_ideal_solar_cell_0.5_μm_thick_by_direct_absorption_percent": 19.3}, "structure": {"cell": {"a": 8.451, "b": 4.002, "c": 8.804, "beta": 101.53}, "sites": [["Ca", "2e", 0.1745, 0.25, 0.2443], ["Cu", "2e", 0.073, 0.25, 0.5743], ["Sb", "2e", 0.6667, 0.25, 0.1598], ["Se", "2e", 0.1022, 0.25, 0.8702], ["Se", "2e", 0.5811, 0.25, 0.8341], ["Se", "2e", 0.7755, 0.25, 0.495]], "relaxed_in": "r²SCAN", "starting_structure": "a calculated one from the Alexandria database"}, "ground_state": {"method": "r²SCAN", "program": "our DFT code", "energy_above_hull_meV_per_atom": 84, "magnetic_order": "none"}, "repeats": [{"of": "an absorption spectrum", "report": ["Where the record gives no value, any figure that this repeat has for it isn't a value either.", "Optical spectrum by independent particles, in VASP with r²SCAN, on the structure that r²SCAN relaxed in our DFT code, without excitons, local fields, phonons or spin–orbit coupling. It takes from our DFT code what the highest bands add to ε₁. VASP's own direct gap at our DFT code's k-point is 0.87 eV, against 0.88 in our DFT code. VASP's spectrum is moved to the first run's gaps in HSE06, which weren't repeated here. VASP's usual k-meshes left some of the spectrum's values unsettled, so they are all from a denser run.", "It gives: Kane energy of the transition across the least direct gap, 0.01 eV; photon energy at which absorption reaches 1 per μm, 1.92 eV; height of the onset of absorption above the band gap, 0.50 eV; absorption coefficient at 589 nm, 3.79 per μm; spread of the onset of absorption between polarisations, 0.10 eV; electronic permittivity by independent particles, 10.21; long-wave birefringence by independent particles, 0.079; limiting solar efficiency of a film 500 nm thick, 18.6%.", "What follows moves so much on a coarser k-mesh that VASP's result doesn't count as converged, and so it is set aside: refractive index at 589 nm, 3.95 (3.91 on the coarser); birefringence at 589 nm, 0.338 (0.244 on the coarser)."]}], "notes_on_the_results": {"notes": ["Every transition is moved up by 0.57 eV, which makes the least direct gap 1.45 eV, as in HSE06. The band gap in HSE06 is 1.42 eV, and without phonons nothing is absorbed between the two.", "The transition across r²SCAN's least direct gap, at a point near k = (0.52, 0, −0.22), is weak: its Kane energy 2|p|²/m is 0.01 eV, as a mean over polarisations. The first transition at that point whose mean Kane energy is 1 eV or more lies 0.86 eV higher.", "Direct absorption that is under 1 per μm, but can still matter in a thick piece, begins at the least direct gap of 1.45 eV.", "Some polarisation reaches 1 per μm at 1.79 eV, and at 2.00 eV all of them do, a spread of 0.21 eV. The first polarisation lies at 13° from a and the last at 34° from c, 81° apart.", "Up to 8 eV, the mean ε₂, smoothed by 0.1 eV, has peaks of 16 at 4.1 eV and 16 at 4.9 eV.", "Light of 589 nm lies above the direct gap, so the index there is the real part of a complex one, which we haven't tested and which can change fast with the wavelength. The mean index rises by 0.5137 from 656 to 486 nm, for an Abbe number of 5.8, which doesn't count, since the crystal absorbs at or near those wavelengths.", "Sunlight (AM1.5G) offers 32.0 mA/cm² above the band gap of 1.42 eV, of which a film 500 nm thick on a mirror, with no reflection at its front, absorbs 18.9. With only the radiative loss of a perfect absorber with that gap, a film's efficiency would be 19.3%.", "Spin–orbit coupling, which is left out, narrows the least direct gap by 0.12 eV, and may move the onsets by as much."]}, "run_times": {"this_property": ["Our DFT code, HSE06 single point with band energies (12 atoms, 48 k-points, bands at 5 k-points): 34 s on 16 vCPUs (AMD EPYC).", "Our DFT code, r²SCAN single point with independent-particle optics (12 atoms, 120 k-points, 156 bands, k·p interpolation between the k-points): 2.4 min on 4 vCPUs (AMD EPYC).", "Our DFT code, r²SCAN single point with independent-particle optics (12 atoms, 120 k-points, 1 k-point for the optics, 29 empty bands): 46 s on 4 vCPUs (AMD EPYC).", "Together these used 22 vCPU-minutes."]}}